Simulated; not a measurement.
{"formula": "Nb2Cr3Si3", "space_group": "Amm2", "property": "a calculation that gave no result", "of": {"calculation": "magnetocrystalline anisotropy", "settings": {"functional": "r2SCAN", "self-consistent": false}}, "method": {"name": "magnetocrystalline anisotropy, for the crystal as relaxed in r²SCAN", "program": "dft"}, "notes": ["The remaining notes are on the crystal's structure and ground state.", "r²SCAN puts the magnetic metals Cr, Fe and Co too low in energy beside many of their compounds, so one that has been made can seem unstable, most of all where that element is among its competing phases.", "A non-collinear magnetic order, of which none was calculated, may be lower.", "r²SCAN can give a metal moments that are too large, or that the real one lacks, and can choose the wrong order.", "r²SCAN's large moments on Cr made several metals' volumes over 5% too large in our tests."], "caution": "The crystal's structure or ground state is in some doubt; see the notes after the results.", "structure": {"cell": {"a": 4.89, "b": 12.668, "c": 7.188}, "sites": [["Nb", "2a", 0, 0, 0], ["Nb", "2b", 0.5, 0, 0.4697], ["Nb", "4d", 0, 0.1238, 0.3553], ["Cr", "4e", 0.5, 0.1253, 0.1062], ["Cr", "8f", 0.254, 0.1651, 0.7329], ["Si", "2a", 0, 0, 0.641], ["Si", "2b", 0.5, 0, 0.8361], ["Si", "4d", 0, 0.2022, 0.0306], ["Si", "4e", 0.5, 0.2028, 0.4299]], "relaxed_in": "r²SCAN", "starting_structure": "a calculated one from the Materials Project"}, "ground_state": {"method": "r²SCAN", "program": "dft", "energy_above_hull_meV_per_atom": 51, "magnetic_order": "antiferromagnetic"}, "notes_on_the_results": {"notes": ["The anisotropy is not settled, since the spins' response to spin–orbit coupling comes out unstable. An unstable response may be the method's fault, or the calculated collinear order may be no minimum.", "The remaining notes are on the crystal's structure and ground state.", "In its magnetic order, a distortion strains the crystal by up to 0.4% and shifts atoms by up to 0.04 Å, which is averaged out in the structure that is given."]}, "run_times": {"this_calculation": ["r²SCAN single point with force-theorem magnetic anisotropy, stopped by an error, 3 runs (16 atoms, 162 k-points, spin-polarised): 2.1 to 3.8 min each on 16 vCPUs (AMD EPYC), summing to 8.1 min."]}}